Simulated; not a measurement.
{"formula": "Sc11Pd4Ga9", "space_group": "Cmmm", "property": "electric field gradients and quadrupole couplings", "method": {"name": "r²SCAN", "program": "our DFT code", "known_error": "In our tests on 74 crystals, none a known magnet or with a U, 83 quadrupole couplings lay typically 10% from the measured ones, but small ones can be far off, and in four salts with nearly degenerate d orbitals Fe's Mössbauer splittings were mostly 1.6 to 3 times too large."}, "notes": ["The gradients are for atoms at rest. Vzz is the tensor's principal value of largest size. A coupling is the size of eQVzz/h, for the isotope's tabulated quadrupole moment Q (Stone, IAEA, INDC(NDS)-0833, 2021). A site's number counts its element's sites in the structure's order.", "The gradient at Pd is what is left of large parts that cancel. In our repeats of gradients over 0.3 × 10²¹ V/m² that passed our other checks, our DFT code's and VASP's sizes differed by over a quarter at 3 of 36 sites of Pd and 12 of 55 of Pt.", "The gradients are those of the magnetic state, whose order, uneven filling of the orbitals or slight distortion can give a site a gradient or an asymmetry that the structure's symmetry forbids. Where it makes a site's atoms differ, the largest is given. An NQR line leaves out the hyperfine field of that order, which would split it."], "caution": "Some of these results are doubtful; see the notes after them.", "structure": {"cell": {"a": 13.295, "b": 20.041, "c": 3.313}, "sites": [["Sc", "2a", 0, 0, 0], ["Sc", "4g", 0.2974, 0, 0], ["Sc", "4i", 0, 0.1613, 0], ["Sc", "4i", 0, 0.367, 0], ["Sc", "8p", 0.2347, 0.1744, 0], ["Pd", "8q", 0.1549, 0.3984, 0.5], ["Ga", "2c", 0.5, 0, 0.5], ["Ga", "8q", 0.1042, 0.2631, 0.5], ["Ga", "8q", 0.1412, 0.072, 0.5]], "relaxed_in": "r²SCAN", "starting_structure": "a calculated one from the Alexandria database"}, "values": {"sites": {"Sc1": {"Vzz_1e21_V_per_m2": -1.46, "asymmetry": 0.71, "isotope": "45Sc", "quadrupole_coupling_size_MHz": 7.79, "highest_NQR_line_MHz": 1.58}, "Sc2": {"Vzz_1e21_V_per_m2": 3.2, "asymmetry": 0.35, "isotope": "45Sc", "quadrupole_coupling_size_MHz": 17.0, "highest_NQR_line_MHz": 3.61}, "Sc3": {"Vzz_1e21_V_per_m2": -0.24, "asymmetry": 0.13, "isotope": "45Sc", "quadrupole_coupling_size_MHz": 1.28, "highest_NQR_line_MHz": 0.274}, "Sc4": {"Vzz_1e21_V_per_m2": 3.17, "asymmetry": 0.23, "isotope": "45Sc", "quadrupole_coupling_size_MHz": 16.9, "highest_NQR_line_MHz": 3.6}, "Sc5": {"Vzz_1e21_V_per_m2": 1.81, "asymmetry": 0.69, "isotope": "45Sc", "quadrupole_coupling_size_MHz": 9.65, "highest_NQR_line_MHz": 1.96}, "Pd": {"Vzz_1e21_V_per_m2": 12.1, "asymmetry": 0.62, "isotope": "105Pd", "quadrupole_coupling_size_MHz": 193, "highest_NQR_line_MHz": 54.3}, "Ga1": {"Vzz_1e21_V_per_m2": 6.48, "asymmetry": 0.09, "Vzz_axis": "along c", "isotope": "69Ga", "quadrupole_coupling_size_MHz": 26.8, "highest_NQR_line_MHz": 13.4}, "Ga2": {"Vzz_1e21_V_per_m2": 4.41, "asymmetry": 0.89, "Vzz_axis": "along c", "isotope": "69Ga", "quadrupole_coupling_size_MHz": 18.2, "highest_NQR_line_MHz": 10.2}, "Ga3": {"Vzz_1e21_V_per_m2": -4.72, "asymmetry": 0.45, "Vzz_axis": "towards a neighbouring Pd", "isotope": "69Ga", "quadrupole_coupling_size_MHz": 19.5, "highest_NQR_line_MHz": 10.1}}}, "ground_state": {"method": "r²SCAN", "program": "our DFT code", "energy_above_hull_meV_per_atom": 7, "magnetic_order": "ferromagnetic", "kind_of_order_is_decided_in_this_method": false}, "notes_on_the_results": {"notes": ["By Löwdin's projections, Ga1's p orbital along the axis of Vzz holds 0.72 electrons, and the two across it 0.96 each on average; Ga2's p orbital along the axis of Vzz holds 0.79 electrons, and the two across it 0.91 each on average; Ga3's p orbital along the axis of Vzz holds 0.96 electrons, and the two across it 0.81 each on average. These counts move charge from anions to cations, so they compare only between sites with like neighbours, and to about 0.03 electron. In our tests such counts followed large changes of a gradient, but not always those of about 10%.", "At Sc1, Sc2, Sc3, Sc4, Sc5 and Pd, a coarser mesh of k-points may change the gradient by up to a quarter, or by 0.04 × 10²¹ V/m² where it is small.", "Where the asymmetry is near 1, Vzz's sign and axis say little.", "The remaining notes are on the crystal's structure and ground state.", "The magnetic order is undecided, since the lowest states are too close to rank with confidence. DFT often gives a metal weak moments that the real one lacks, so this one's may not be real."]}, "run_times": {"this_property": ["Our DFT code, r²SCAN single point with electric field gradients, 2 runs (24 atoms, spin-polarised): 98 s (216 k-points) and 3.4 min (480 k-points) on 16 vCPUs (AMD EPYC).", "Our DFT code, r²SCAN single point (24 atoms, 216 k-points, spin-polarised): 2.4 min on 16 vCPUs (AMD EPYC).", "Together these used 2.0 vCPU-hours."]}}